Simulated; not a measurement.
{"formula": "Cu2GeS3", "space_group": "Cc", "property": "relaxed structure and ground state", "method": {"name": "MS2", "program": "VASP 6.6.1", "in_general": "The crystal is relaxed with density functional theory in VASP, a plane-wave PAW code, using MS2, a meta-GGA functional, with spin. DFT starts from a learned potential's guess (PET-MAD or PET-OMat) where that lies near the starting structure, and from the starting structure too where the guess goes far. A few collinear magnetic orders are tried wherever a moment survives, and the relaxation keeps the starting symmetry unless such an order lowers it. All this is at 0 K, for perfectly ordered crystals, without zero-point energy, spin–orbit coupling, a Hubbard U or long-range dispersion forces. VASP gives the energies, forces and stresses, and our own optimiser moves the atoms and the cell, with the stress corrected for the finite cutoff. In our tests, runs on one structure settled in states up to 0.17 eV per atom apart, and volumes were up to 8% too small."}, "structure": {"cell": {"a": 6.412, "b": 11.209, "c": 6.437, "beta": 108.95}, "sites": [["Cu", "4a", 0, 0.0851, 0], ["Cu", "4a", 0.0051, 0.254, 0.5002], ["Ge", "4a", 0.0225, 0.4127, 0.0207], ["S", "4a", 0.3818, 0.0809, 0.1363], ["S", "4a", 0.3825, 0.2468, 0.6269], ["S", "4a", 0.386, 0.4149, 0.1244]], "relaxed_in": "MS2", "starting_structure": "a calculated one from the Materials Project", "before_relaxation": {"space_group": "Cc", "cell": {"a": 6.418, "b": 11.203, "c": 6.44, "beta": 109.07}, "sites": [["Cu", "4a", 0, 0.085, 0], ["Cu", "4a", 0.0053, 0.2519, 0.5002], ["Ge", "4a", 0.0206, 0.4126, 0.0192], ["S", "4a", 0.3801, 0.0823, 0.1335], ["S", "4a", 0.3818, 0.2471, 0.6272], ["S", "4a", 0.3846, 0.4156, 0.1247]]}}, "values": {"volume_Å3_per_atom": 18.23, "density_g_per_cm3": 4.49, "formation_energy_eV_per_atom": -0.278, "band_gap_eV": 0.38, "least_direct_gap_eV": 0.38, "magnetic_order": "none"}, "notes_on_the_results": {"notes": ["Relaxed Cu₂GeS₃: space group Cc, 12 atoms in the primitive cell, 18.23 Å³ per atom, 4.49 g/cm³", "Neighbours: Cu1 has 4 S (2 at 2.28, 1 at 2.29 and 1 at 2.32 Å) [CuS₄ tetrahedron, angles 106 to 113°]. Cu2 has 4 S (1 at 2.27, 1 at 2.28 and 2 at 2.29 Å) [CuS₄ tetrahedron]. Ge has 4 S (2 at 2.21, 1 at 2.31 and 1 at 2.34 Å) [GeS₄ tetrahedron, angles 105 to 114°]. S1 has 2 Cu at 2.29 and 2.32 Å and 2 Ge at 2.31 and 2.34 Å. S2 has 1 Ge at 2.21 Å and 3 Cu (1 at 2.27, 1 at 2.28 and 1 at 2.29 Å). S3 has 1 Ge at 2.21 Å and 3 Cu (2 at 2.28 and 1 at 2.29 Å). The shortest Cu–Ge distance is 3.57 Å, Cu–Cu 3.65 Å and Ge–Ge 3.77 Å.", "Formation energy: −0.278 eV per atom, from fcc Cu (space group Fm-3m), Ge (space group Fd-3m) and orthorhombic S₈ (space group Fddd).", "Magnetism: no moments survive from a start with parallel spins.", "Band gap (MS2): 0.38 eV, direct, at Γ."]}, "run_times": {"this_calculation": ["VASP, MS2 single point (12 atoms, 3×3×3 k-mesh, spin-polarised, light settings): 5.3 min on 4 vCPUs (AMD EPYC).", "VASP, MS2 single point, 2 runs (12 atoms): 4.9 min (128 k-points) and 5.6 min (96 k-points) on 16 vCPUs.", "The learned potential PET-OMat, finite-difference Hessian to precondition DFT's relaxation (12 atoms): 7 s on 4 vCPUs (AMD EPYC).", "VASP, MS2 relaxation (12 atoms, 45 k-points, 3 steps): 5.5 min on 16 vCPUs (Intel Xeon).", "VASP, MS2 single point with band energies (12 atoms, 96 k-points, bands at 213 k-points): 20 min on 16 vCPUs (Intel Xeon).", "Together these used 10 vCPU-hours."]}}